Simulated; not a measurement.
{"formula": "C10H18N2NiO8", "space_group": "P2_1/c", "property": "electric field gradients and quadrupole couplings", "method": {"name": "r²SCAN+rVV10", "program": "our DFT code", "known_error": "In our tests on 74 crystals, none a known magnet or with a U, 83 quadrupole couplings lay typically 10% from the measured ones, but small ones can be far off, and in four salts with nearly degenerate d orbitals Fe's Mössbauer splittings were mostly 1.6 to 3 times too large."}, "notes": ["The gradients are for atoms at rest. Vzz is the tensor's principal value of largest size. A coupling is the size of eQVzz/h, for the isotope's tabulated quadrupole moment Q (Stone, IAEA, INDC(NDS)-0833, 2021). A site's number counts its element's sites in the structure's order.", "The gradient at Ni is less sure than the known error says. In our repeats of gradients over 0.3 × 10²¹ V/m² that passed our other checks, our DFT code's and VASP's sizes differed by over a quarter at 17 of 48 sites of Ni and 12 of 44 of Ir, against 4% of all others.", "The gradients are those of the magnetic state, whose order, uneven filling of the orbitals or slight distortion can give a site a gradient or an asymmetry that the structure's symmetry forbids. Where it makes a site's atoms differ, the largest is given. An NQR line leaves out the hyperfine field of that order, which would split it.", "Our tests had no ²H, and no ¹⁴N in a molecule. Where water or a CH₃, NH₃ or NH₄ group turns, a measured coupling is an average, and can be far smaller.", "The remaining notes are on the crystal's structure and ground state.", "Without a U, the gap in r²SCAN+rVV10 of a compound with moments on an open d shell can be several times too narrow.", "r²SCAN+rVV10 can choose the wrong magnetic order, or give one to a crystal that really has none."], "caution": "The crystal's structure or ground state is in some doubt; see the notes after the results.", "structure": {"cell": {"a": 8.247, "b": 11.813, "c": 7.829, "beta": 114.63}, "sites": [["N", "4e", 0.4239, 0.2153, 0.0297], ["H", "4e", 0.1234, 0.6583, 0.7444], ["H", "4e", 0.1155, 0.7037, 0.5513], ["H", "4e", 0.1566, 0.2389, -0.0543], ["H", "4e", 0.3227, 0.1254, 0.4204], ["H", "4e", 0.3119, 0.6835, 0.2869], ["H", "4e", 0.3751, 0.6269, 0.5147], ["H", "4e", 0.4531, 0.562, 0.3585], ["H", "4e", 0.5265, 0.1234, 0.6309], ["H", "4e", 0.4713, 0.6613, 0.0862], ["Ni", "2a", 0, 0, 0], ["C", "4e", 0.0063, 0.0344, 0.3805], ["C", "4e", 0.0327, 0.5788, 0.9657], ["C", "4e", 0.2631, 0.1755, -0.0018], ["C", "4e", 0.4199, 0.6423, 0.4037], ["C", "4e", 0.451, 0.1664, 0.4974], ["O", "4e", 0.0152, 0.0789, 0.2397], ["O", "4e", 0.0735, 0.6739, 0.9246], ["O", "4e", 0.1476, 0.637, 0.6346], ["O", "4e", 0.2344, 0.075, 0.0248]], "relaxed_in": "r²SCAN+rVV10", "starting_structure": "a measured one from the Crystallography Open Database"}, "values": {"sites": {"N": {"Vzz_1e21_V_per_m2": -7.32, "asymmetry": 0.09, "Vzz_axis": "at 90° to its shortest bond (to C)", "isotope": "14N", "quadrupole_coupling_size_MHz": 3.62, "highest_NQR_line_MHz": 2.79}, "H1": {"Vzz_1e21_V_per_m2": 2.87, "asymmetry": 0.13, "isotope": "2H", "quadrupole_coupling_size_MHz": 0.198, "highest_NQR_line_MHz": 0.155}, "H2": {"Vzz_1e21_V_per_m2": 3.16, "asymmetry": 0.1, "isotope": "2H", "quadrupole_coupling_size_MHz": 0.219, "highest_NQR_line_MHz": 0.169}, "H3": {"Vzz_1e21_V_per_m2": 2.56, "asymmetry": 0.09, "isotope": "2H", "quadrupole_coupling_size_MHz": 0.177, "highest_NQR_line_MHz": 0.137}, "H4": {"Vzz_1e21_V_per_m2": 2.7, "asymmetry": 0.08, "isotope": "2H", "quadrupole_coupling_size_MHz": 0.187, "highest_NQR_line_MHz": 0.144}, "H5": {"Vzz_1e21_V_per_m2": 2.76, "asymmetry": 0.07, "isotope": "2H", "quadrupole_coupling_size_MHz": 0.19, "highest_NQR_line_MHz": 0.146}, "H6": {"Vzz_1e21_V_per_m2": 2.67, "asymmetry": 0.07, "isotope": "2H", "quadrupole_coupling_size_MHz": 0.184, "highest_NQR_line_MHz": 0.141}, "H7": {"Vzz_1e21_V_per_m2": 2.8, "asymmetry": 0.05, "isotope": "2H", "quadrupole_coupling_size_MHz": 0.193, "highest_NQR_line_MHz": 0.147}, "H8": {"Vzz_1e21_V_per_m2": 2.67, "asymmetry": 0.08, "isotope": "2H", "quadrupole_coupling_size_MHz": 0.185, "highest_NQR_line_MHz": 0.142}, "H9": {"Vzz_1e21_V_per_m2": 2.75, "asymmetry": 0.08, "isotope": "2H", "quadrupole_coupling_size_MHz": 0.19, "highest_NQR_line_MHz": 0.147}, "Ni": {"Vzz_1e21_V_per_m2": -2.33, "asymmetry": 0.06, "isotope": "61Ni", "quadrupole_coupling_size_MHz": 9.14, "highest_NQR_line_MHz": 4.58}, "C1": {"Vzz_1e21_V_per_m2": 3.28, "asymmetry": 0.5}, "C2": {"Vzz_1e21_V_per_m2": 3.44, "asymmetry": 0.5}, "C3": {"Vzz_1e21_V_per_m2": 3.38, "asymmetry": 0.6}, "C4": {"Vzz_1e21_V_per_m2": 3.41, "asymmetry": 0.08}, "C5": {"Vzz_1e21_V_per_m2": 3.39, "asymmetry": 0.14}, "O1": {"Vzz_1e21_V_per_m2": -11.5, "asymmetry": 0.78, "isotope": "17O", "quadrupole_coupling_size_MHz": 7.12, "highest_NQR_line_MHz": 1.95}, "O2": {"Vzz_1e21_V_per_m2": -11.3, "asymmetry": 0.76, "isotope": "17O", "quadrupole_coupling_size_MHz": 7.0, "highest_NQR_line_MHz": 1.93}, "O3": {"Vzz_1e21_V_per_m2": -11.4, "asymmetry": 0.79, "isotope": "17O", "quadrupole_coupling_size_MHz": 7.07, "highest_NQR_line_MHz": 1.94}, "O4": {"Vzz_1e21_V_per_m2": -12.0, "asymmetry": 0.71, "isotope": "17O", "quadrupole_coupling_size_MHz": 7.45, "highest_NQR_line_MHz": 2.07}}}, "ground_state": {"method": "r²SCAN+rVV10", "program": "our DFT code", "energy_above_hull_meV_per_atom": 180, "magnetic_order": "ferromagnetic", "kind_of_order_is_decided_in_this_method": false}, "notes_on_the_results": {"notes": ["Among the atoms of N, Vzz lies along 2 different directions.", "By Löwdin's projections, N's p orbital along the axis of Vzz holds 1.53 electrons, and the two across it 1.18 each on average. These counts move charge from anions to cations, so they compare only between sites with like neighbours, and to about 0.03 electron. In our tests such counts followed large changes of a gradient, but not always those of about 10%.", "The remaining notes are on the crystal's structure and ground state.", "The crystal's relaxation moved far from the starting structure.", "Its volume ends 5% smaller than in the measured structure from which it began. The calculation leaves out thermal and zero-point expansion.", "The magnetic order is undecided, since the lowest states are too close to rank with confidence. The spins lie 7.1 Å or more apart and hardly couple, so they would be paramagnetic at all but the lowest temperatures.", "The gap depends on the order: in r²SCAN+rVV10 and on the same k-points, another state, with opposed spins and no net moment, has a gap that is 0.12 eV wider."]}, "run_times": {"this_property": ["Our DFT code, r²SCAN+rVV10 single point with electric field gradients (78 atoms, 60 k-points, spin-polarised): 1.8 min on 16 vCPUs (AMD EPYC).", "Our DFT code, r²SCAN+rVV10 single point (78 atoms, 60 k-points, spin-polarised): 2.3 min on 16 vCPUs (AMD EPYC).", "Together these used 65 vCPU-minutes."]}}